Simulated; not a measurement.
{"formula": "Sc2Co2Sn", "space_group": "Immm", "property": "band gap", "method": {"name": "HSE06, without phonons or spin–orbit coupling", "program": "dft", "known_error": "In our tests HSE06 closed several narrow gaps, of up to 0.3 eV, and an optical one of 0.75 eV. A zero can also be false where the real crystal has a lower symmetry."}, "notes": ["The remaining notes are on the crystal's structure and ground state.", "r²SCAN puts the magnetic metals Cr, Fe and Co too low in energy beside many of their compounds, so one that has been made can seem unstable, most of all where that element is among its competing phases.", "r²SCAN can give a metal moments that are too large, or that the real one lacks, and can choose the wrong order."], "structure": {"cell": {"a": 4.201, "b": 5.28, "c": 7.782}, "sites": [["Sc", "4i", 0, 0, 0.2938], ["Co", "4g", 0, 0.2922, 0], ["Sn", "2b", 0, 0.5, 0.5]], "relaxed_in": "r²SCAN", "starting_structure": "a calculated one from the Alexandria database"}, "values": {"band_gap_eV": 0.0}, "ground_state": {"method": "r²SCAN", "program": "dft", "energy_above_hull_meV_per_atom": 81, "band_gap_eV": 0.0, "band_gap_with_spin_orbit_eV": 0.0, "magnetic_order": "ferromagnetic"}, "notes_on_the_results": {"notes": ["Neither spin has a gap at the Fermi level in HSE06."]}, "run_times": {"this_property": ["HSE06 single point with band energies (5 atoms, 256 k-points, bands at 8 k-points, spin-polarised): 61 s on 16 vCPUs (AMD EPYC).", "HSE06 single point (5 atoms, 256 k-points, spin-polarised): 33 s on 16 vCPUs (AMD EPYC).", "Together these used 25 vCPU-minutes."]}}